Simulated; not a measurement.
{"material": "amorphous Al₅₀Si₅₀ oxynitride with 38% N", "family": "silicate glasses and oxynitrides", "design": {"base": "Al", "second": "Si", "second_percent": 50, "third": null, "third_percent": 0, "fourth": null, "fourth_percent": 0, "nitrogen": 38}, "nominal_atomic_percent": {"Al": 20.24, "N": 22.62, "O": 36.9, "Si": 20.24}, "method": "One cell of this glass, which learned potentials quenched from the melt and DFT then relaxed. One cell's values scatter about the glass's. Springs kept the hot anions from pairing. So fast a quench leaves more disorder than a real glass has, and the composition may really crystallise or unmix. VASP then calculated the cells in r²SCAN+rVV10 at one k-point, without spin. A cell counts as relaxed if no force is over 0.15 eV/Å. A learned potential proposes how the ions follow a strain or a field, and directions in which it slides are pinned. That can leave one cell's modulus a fifth too high. The moduli are Voigt's averages, an upper bound. Neighbours are counted within 1.32 times the cation's usual distance to its three nearest anions, and their means are over the cations. The mean bond length averages each kind of bond's median. The formation energy is from the elements' crystals and molecules, whose runs had their own cutoff and k-meshes, with no correction. The electrons' responses are plain r²SCAN's. The spectrum is of independent electrons on a finer mesh, with the empty bands raised by HSE06's shift. Tauc's line is fitted where α is 30,000 to 200,000 per cm, and no gap is given where it ends well below the cells' lowest transitions. The index is at 633 nm, from ε∞ in a finite field, with that spectrum's dispersion.", "check_against_measurements": {"summary": "Against measurements on dense films and bulk glasses of oxides and oxynitrides, this method's mean error, and its root-mean-square error in a change, were: density 1% low and 5% (45 cases); Young's modulus 18% low and 21% (29 cases); index 1% high and 3% (34 cases); dielectric constant κ 3% low and 37% (76 cases); Tauc gap 13% low and 23% (31 cases, and 1 with no value). Over amorphous materials of all sorts, they were 1% high and 2% for 50 bond lengths, and 1% high and 13% for 53 coordination numbers. No formation energy or thermal conductivity was compared.", "properties": {"density": {"bar": "met", "least_change_taken_as_resolved": "12%"}, "Young's modulus": {"bar": "missed, with an error in a change of 21% (23% among films), against a bar of 11% and 64% for predicting no change", "least_change_taken_as_resolved": "26%"}, "refractive index": {"bar": "missed, with an error in a change of 4.1% among films, against a bar of 3.5% and 19% for predicting no change", "least_change_taken_as_resolved": "7%"}, "dielectric constant κ": {"bar": "missed, with an error in a change of 37% (45% among films), against a bar of 15% and 90% for predicting no change", "least_change_taken_as_resolved": "57%"}, "Tauc gap": {"bar": "missed, with an error in a change of 23%, against a bar of 9% and 39% for predicting no change", "least_change_taken_as_resolved": "26%"}, "mean bond length": {"bar": "missed, with an error in a change of 2.7% among films, against a bar of 2% and 22% for predicting no change", "least_change_taken_as_resolved": "4%"}, "mean coordination number": {"bar": "missed, with an error in a change of 13% (15% among films), against a bar of 10% and 69% for predicting no change", "least_change_taken_as_resolved": "17%"}}}, "atoms_in_the_cell": {"Al": 20, "N": 22, "O": 37, "Si": 20}, "density_g_per_cm3": 2.879, "youngs_modulus_gpa": 153.472, "mean_coordination": 3.975, "mean_bond_length_angstrom": 1.749, "formation_energy_ev_per_atom": -2.295, "static_dielectric_constant": 7.376, "refractive_index": 1.771, "tauc_gap_ev": 4.707, "bulk_modulus_gpa": 101.282, "shear_modulus_gpa": 61.514, "electronic_dielectric_constant": 3.072, "hse06_gap_between_levels_at_gamma_ev": 4.185, "failures": [], "structure_from_the_learned_potential": {"cubic_cell_side_angstrom": 10.513, "positions_angstrom": {"Al": [[0.632, 0.401, 7.932], [5.974, 3.324, 2.131], [10.506, 6.489, 3.522], [3.724, 7.938, 7.755], [8.739, 4.696, 5.925], [6.593, 6.041, 0.759], [6.431, 5.673, 3.893], [7.798, 8.778, 10.253], [7.922, 1.142, 7.267], [2.49, 5.855, 8.582], [2.921, 8.147, 0.518], [0.696, 2.52, 5.589], [1.295, 3.285, 9.966], [1.089, 1.82, 2.503], [9.27, 0.8, 3.404], [5.012, 5.507, 6.28], [7.221, 3.38, 9.918], [0.499, 9.15, 2.278], [3.252, 6.241, 3.465], [9.261, 6.02, 0.417]], "N": [[8.351, 8.254, 6.36], [1.681, 6.719, 4.575], [4.147, 10.33, 3.876], [9.767, 8.122, 3.098], [3.246, 8.58, 5.99], [0.92, 3.042, 1.213], [10.195, 6.952, 9.595], [6.347, 6.755, 6.497], [1.079, 5.981, 7.375], [10.348, 4.316, 9.242], [10.347, 5.607, 1.896], [7.393, 4.4, 4.792], [7.86, 7.362, 1.094], [4.422, 0.469, 6.635], [8.723, 5.668, 7.495], [1.498, 1.157, 6.539], [7.12, 7.395, 3.844], [5.557, 2.549, 3.784], [2.683, 4.563, 9.859], [3.564, 7.628, 2.278], [3.147, 9.917, 1.175], [7.138, 2.487, 0.918]], "O": [[1.008, 9.459, 8.8], [1.1, 8.394, 0.766], [4.775, 9.068, 8.486], [0.039, 2.12, 3.958], [5.256, 3.657, 9.461], [1.581, 4.039, 5.485], [6.954, 10.371, 7.802], [8.213, 2.512, 8.591], [4.435, 3.748, 1.361], [9.793, 3.172, 6.659], [5.009, 6.031, 0.04], [5.257, 1.167, 9.054], [7.8, 0.496, 2.541], [5.19, 1.047, 1.595], [7.775, 5.029, 10.357], [7.396, 7.675, 8.962], [1.828, 9.17, 3.603], [5.93, 9.23, 5.423], [0.131, 0.34, 2.263], [7.257, 1.963, 5.936], [4.676, 5.795, 4.472], [6.454, 5.086, 2.247], [0.478, 8.862, 5.935], [2.844, 7.477, 9.349], [3.243, 2.149, 4.986], [9.091, 10.342, 4.782], [6.837, 10.109, 0.267], [9.485, 0.16, 7.241], [3.335, 2.624, 7.792], [2.381, 4.946, 2.66], [3.193, 1.86, 10.284], [9.416, 9.422, 10.33], [5.336, 3.792, 6.351], [3.823, 6.149, 7.431], [2.953, 1.688, 2.497], [0.373, 1.924, 8.922], [10.049, 5.546, 5.015]], "Si": [[3.398, 9.254, 2.75], [4.166, 1.582, 3.774], [3.123, 1.579, 6.517], [6.922, 7.974, 5.444], [5.381, 10.455, 7.985], [1.798, 8.374, 5.137], [4.409, 9.737, 5.461], [6.352, 3.12, 5.242], [4.246, 2.388, 9.081], [3.664, 0.981, 1.092], [9.781, 3.04, 8.341], [8.204, 7.807, 2.676], [1.085, 5.531, 5.747], [9.467, 9.453, 6.033], [0.172, 8.561, 9.866], [10.196, 5.81, 8.355], [6.86, 0.855, 1.26], [1.105, 4.56, 1.82], [7.717, 7.054, 7.516], [4.232, 4.619, 0.049]]}}, "structure_relaxed_by_dft": {"cubic_cell_side_angstrom": 10.49, "positions_angstrom": {"Al": [[0.638, 0.403, 7.922], [5.977, 3.318, 2.13], [10.464, 6.483, 3.522], [3.695, 7.927, 7.741], [8.718, 4.673, 5.913], [6.572, 6.052, 0.758], [6.418, 5.664, 3.884], [7.777, 8.763, 10.209], [7.908, 1.136, 7.268], [2.486, 5.829, 8.559], [2.924, 8.121, 0.51], [0.692, 2.511, 5.573], [1.306, 3.262, 9.946], [1.089, 1.812, 2.499], [9.248, 0.791, 3.393], [4.992, 5.495, 6.261], [7.214, 3.373, 9.906], [0.499, 9.13, 2.267], [3.242, 6.213, 3.447], [9.23, 6.009, 0.417]], "N": [[8.343, 8.225, 6.349], [1.676, 6.708, 4.561], [4.148, 10.302, 3.861], [9.738, 8.118, 3.097], [3.244, 8.568, 5.977], [0.896, 3.028, 1.21], [10.166, 6.941, 9.574], [6.341, 6.726, 6.468], [1.074, 5.97, 7.358], [10.336, 4.306, 9.228], [10.292, 5.595, 1.906], [7.384, 4.381, 4.764], [7.838, 7.37, 1.088], [4.423, 0.482, 6.618], [8.698, 5.636, 7.483], [1.495, 1.15, 6.52], [7.093, 7.394, 3.828], [5.547, 2.546, 3.771], [2.692, 4.535, 9.829], [3.563, 7.596, 2.266], [3.156, 9.883, 1.162], [7.152, 2.476, 0.934]], "O": [[1.025, 9.435, 8.78], [1.1, 8.371, 0.766], [4.742, 9.061, 8.48], [0.029, 2.119, 3.944], [5.266, 3.664, 9.44], [1.576, 4.028, 5.469], [6.947, 10.334, 7.798], [8.193, 2.501, 8.581], [4.436, 3.731, 1.359], [9.769, 3.16, 6.648], [4.985, 6.04, 0.05], [5.258, 1.186, 9.032], [7.781, 0.432, 2.532], [5.184, 1.055, 1.588], [7.751, 5.027, 10.34], [7.367, 7.649, 8.938], [1.828, 9.15, 3.586], [5.93, 9.218, 5.432], [0.131, 0.338, 2.255], [7.237, 1.959, 5.94], [4.662, 5.78, 4.459], [6.443, 5.083, 2.238], [0.481, 8.843, 5.921], [2.828, 7.447, 9.328], [3.231, 2.141, 4.961], [9.065, 10.333, 4.785], [6.803, 10.082, 0.249], [9.468, 0.16, 7.24], [3.328, 2.632, 7.763], [2.353, 4.919, 2.659], [3.181, 1.851, 10.246], [9.393, 9.413, 10.296], [5.32, 3.783, 6.335], [3.811, 6.142, 7.405], [2.946, 1.673, 2.482], [0.373, 1.91, 8.916], [10.021, 5.534, 5.005]], "Si": [[3.402, 9.221, 2.738], [4.16, 1.573, 3.754], [3.115, 1.581, 6.496], [6.914, 7.96, 5.433], [5.371, 10.438, 7.976], [1.802, 8.358, 5.124], [4.409, 9.722, 5.448], [6.339, 3.111, 5.226], [4.239, 2.405, 9.056], [3.659, 0.971, 1.077], [9.761, 3.033, 8.332], [8.171, 7.838, 2.666], [1.083, 5.522, 5.734], [9.448, 9.435, 6.029], [0.176, 8.541, 9.843], [10.171, 5.794, 8.339], [6.85, 0.845, 1.252], [1.064, 4.538, 1.832], [7.698, 7.023, 7.498], [4.227, 4.616, 0.055]]}}, "run_times": ["melt and quench on the learned potential PET-MAD-S 1.6 (with VASP's single points, to correct its pressure), 6 runs (99 to 101 atoms): 5,955 to 6,715 s each on 4 vCPUs (AMD EPYC).", "r²SCAN+rVV10 relaxation in VASP, 6 runs (99 to 101 atoms): 149 to 371 s each on 16 vCPUs (AMD EPYC, Intel Xeon).", "r²SCAN response to a field in VASP, 4 runs (99 to 101 atoms): 390 to 828 s each on 16 vCPUs (AMD EPYC, Intel Xeon).", "r²SCAN+rVV10 force constants in VASP, 4 runs (99 to 101 atoms): 306 to 423 s each on 16 vCPUs (AMD EPYC, Intel Xeon).", "r²SCAN+rVV10 elastic constants in VASP, 6 runs (99 to 101 atoms): 430 to 1,386 s each on 16 vCPUs (AMD EPYC, Intel Xeon).", "HSE06 levels in VASP, 4 runs (99 to 101 atoms): 88 to 123 s each on 16 vCPUs (AMD EPYC).", "r²SCAN optical spectrum in VASP, 4 runs (99 to 101 atoms): 308 to 731 s each on 16 vCPUs (AMD EPYC, Intel Xeon)."]}